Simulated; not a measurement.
{"series": "A molecule breaks one of a surface atom's bonds (the etchant: H₂; the proton's relay: none; the surface: Ge(100)-(2×1), with one H on each dimer atom; the site: 1; the atom's end groups: H; the atom's bonds to the solid: 3; the kind of bond: one to the solid)", "what_changes": "the bond", "about": "These values are gathered from the members' own records, and the series may have further members that aren't given here. A pair of members is compared in the methods that have both. The methods disagree on it if two put it in opposite orders, each by more than any stated margin, and it's otherwise too close to tell if one is within that margin. Signs are counted likewise. A percentage is null where the mean size is within the margin. Agreement between methods doesn't show that they're right.", "quantities": [{"quantity": "the barrier from the lowest earlier minimum on the surface to the saddle, in eV", "methods_and_checks": ["Plane-wave PAW DFT on slabs in VASP 6.6.1, with no zero-point terms. A learned potential proposed the structures, r²SCAN+rVV10 converged them, and any other method is a single point on those. Where 17 saddles from the same search were set against experiments, mostly for small molecules on silicon and metals, r²SCAN+rVV10's energy from the gas was off by 0.38 eV on average (70% of their mean size), and too low in 16. Against seven measured activation energies of eliminations from silanes, halodisilanes and germanes in the gas, r²SCAN+rVV10 with zero-point terms was off by 0.18 eV on average (8%), and missed our mark on the changes between like reactions (0.28 eV off, or about 100% of their mean size). On those molecules ωB97M-V (7%) and CCSD(T) (5%) met our marks. The highest step of one atom's removal didn't predict the measured activation energies of eight whole etches of Si and SiO₂, and missed our mark. Three of those, all by halogens or their atoms, had a stage for which no path to a stable product was found, and the other five were off by 0.8 eV on average (about 80%). These checks, and any counts of repeated searches, are from calculations in our DFT code, another code. The quickest 26 of 28 steps that were searched afresh in both codes had the same sort of outcome, though in one a search found only a part of the path. Their r²SCAN+rVV10 barriers and other energies differed by a mean 0.018 eV (under 2%), and by at most 0.05 eV but for two reaction energies (0.13 and 0.28 eV), whose searches probably found different products. The other 2 weren't compared. RPBE has no dispersion term, so can put a state that dispersion binds, as it does a large adsorbed molecule, far too high. The methods' agreement is therefore also counted without it. A value “on a cluster” is a hybrid's on the slab, corrected to the named method on a cluster that is cut from it, and so isn't independent of that hybrid's."], "members": [{"member": "to *Ge (a back bond)", "r²SCAN+rVV10": 2.58, "HSE06-D3(BJ)": 2.63, "rev-vdW-DF2": 2.21, "RPBE": 2.27, "ωB97M-V on a cluster": 2.9}, {"member": "to *GeH (a dimer bond)", "r²SCAN+rVV10": 2.12, "HSE06-D3(BJ)": 2.07, "rev-vdW-DF2": 1.83, "RPBE": 2.02, "ωB97M-V on a cluster": 2.05}], "agreement": {"margin": 0.03, "all methods but RPBE and ωB97M-V on a cluster": {"on_each_member's_sign": {"agree": 2, "disagree": 0}, "on_each_pair's_order": {"agree": 1, "disagree": 0}}, "all methods": {"on_each_member's_sign": {"agree": 2, "disagree": 0}, "on_each_pair's_order": {"agree": 1, "disagree": 0}}, "HSE06-D3(BJ) against r²SCAN+rVV10": {"on_each_member's_sign": {"agree": 2, "disagree": 0}, "on_each_pair's_order": {"agree": 1, "disagree": 0}, "mean_difference": 0.0, "mean_absolute_difference_as_percent_of_the_mean_size": 2.1, "mean_absolute_difference_in_changes_between_members_as_percent_of_their_mean_size": 21.7}, "rev-vdW-DF2 against r²SCAN+rVV10": {"on_each_member's_sign": {"agree": 2, "disagree": 0}, "on_each_pair's_order": {"agree": 1, "disagree": 0}, "mean_difference": -0.33, "mean_absolute_difference_as_percent_of_the_mean_size": 14.0, "mean_absolute_difference_in_changes_between_members_as_percent_of_their_mean_size": 17.4}, "RPBE against r²SCAN+rVV10": {"on_each_member's_sign": {"agree": 2, "disagree": 0}, "on_each_pair's_order": {"agree": 1, "disagree": 0}, "mean_difference": -0.205, "mean_absolute_difference_as_percent_of_the_mean_size": 8.7, "mean_absolute_difference_in_changes_between_members_as_percent_of_their_mean_size": 45.7}, "ωB97M-V on a cluster against r²SCAN+rVV10": {"on_each_member's_sign": {"agree": 2, "disagree": 0}, "on_each_pair's_order": {"agree": 1, "disagree": 0}, "mean_difference": 0.125, "mean_absolute_difference_as_percent_of_the_mean_size": 8.3, "mean_absolute_difference_in_changes_between_members_as_percent_of_their_mean_size": 84.8}}}, {"quantity": "the largest rise on the whole way from the reactants to the products, any desorption included, in eV", "methods_and_checks": ["Plane-wave PAW DFT on slabs in VASP 6.6.1, with no zero-point terms. A learned potential proposed the structures, r²SCAN+rVV10 converged them, and any other method is a single point on those. Where 17 saddles from the same search were set against experiments, mostly for small molecules on silicon and metals, r²SCAN+rVV10's energy from the gas was off by 0.38 eV on average (70% of their mean size), and too low in 16. Against seven measured activation energies of eliminations from silanes, halodisilanes and germanes in the gas, r²SCAN+rVV10 with zero-point terms was off by 0.18 eV on average (8%), and missed our mark on the changes between like reactions (0.28 eV off, or about 100% of their mean size). On those molecules ωB97M-V (7%) and CCSD(T) (5%) met our marks. The highest step of one atom's removal didn't predict the measured activation energies of eight whole etches of Si and SiO₂, and missed our mark. Three of those, all by halogens or their atoms, had a stage for which no path to a stable product was found, and the other five were off by 0.8 eV on average (about 80%). These checks, and any counts of repeated searches, are from calculations in our DFT code, another code. The quickest 26 of 28 steps that were searched afresh in both codes had the same sort of outcome, though in one a search found only a part of the path. Their r²SCAN+rVV10 barriers and other energies differed by a mean 0.018 eV (under 2%), and by at most 0.05 eV but for two reaction energies (0.13 and 0.28 eV), whose searches probably found different products. The other 2 weren't compared. RPBE has no dispersion term, so can put a state that dispersion binds, as it does a large adsorbed molecule, far too high. The methods' agreement is therefore also counted without it. A value “on a cluster” is a hybrid's on the slab, corrected to the named method on a cluster that is cut from it, and so isn't independent of that hybrid's."], "members": [{"member": "to *Ge (a back bond)", "r²SCAN+rVV10": 2.58, "HSE06-D3(BJ)": 2.63, "rev-vdW-DF2": 2.21, "RPBE": 2.34, "ωB97M-V on a cluster": 2.9}, {"member": "to *GeH (a dimer bond)", "r²SCAN+rVV10": 2.12, "HSE06-D3(BJ)": 2.07, "rev-vdW-DF2": 1.83, "RPBE": 2.02, "ωB97M-V on a cluster": 2.05}], "agreement": {"margin": 0.03, "all methods but RPBE and ωB97M-V on a cluster": {"on_each_member's_sign": {"agree": 2, "disagree": 0}, "on_each_pair's_order": {"agree": 1, "disagree": 0}}, "all methods": {"on_each_member's_sign": {"agree": 2, "disagree": 0}, "on_each_pair's_order": {"agree": 1, "disagree": 0}}, "HSE06-D3(BJ) against r²SCAN+rVV10": {"on_each_member's_sign": {"agree": 2, "disagree": 0}, "on_each_pair's_order": {"agree": 1, "disagree": 0}, "mean_difference": 0.0, "mean_absolute_difference_as_percent_of_the_mean_size": 2.1, "mean_absolute_difference_in_changes_between_members_as_percent_of_their_mean_size": 21.7}, "rev-vdW-DF2 against r²SCAN+rVV10": {"on_each_member's_sign": {"agree": 2, "disagree": 0}, "on_each_pair's_order": {"agree": 1, "disagree": 0}, "mean_difference": -0.33, "mean_absolute_difference_as_percent_of_the_mean_size": 14.0, "mean_absolute_difference_in_changes_between_members_as_percent_of_their_mean_size": 17.4}, "RPBE against r²SCAN+rVV10": {"on_each_member's_sign": {"agree": 2, "disagree": 0}, "on_each_pair's_order": {"agree": 1, "disagree": 0}, "mean_difference": -0.17, "mean_absolute_difference_as_percent_of_the_mean_size": 7.2, "mean_absolute_difference_in_changes_between_members_as_percent_of_their_mean_size": 30.4}, "ωB97M-V on a cluster against r²SCAN+rVV10": {"on_each_member's_sign": {"agree": 2, "disagree": 0}, "on_each_pair's_order": {"agree": 1, "disagree": 0}, "mean_difference": 0.125, "mean_absolute_difference_as_percent_of_the_mean_size": 8.3, "mean_absolute_difference_in_changes_between_members_as_percent_of_their_mean_size": 84.8}}}, {"quantity": "the saddle's energy from the gas, in eV", "methods_and_checks": ["Plane-wave PAW DFT on slabs in VASP 6.6.1, with no zero-point terms. A learned potential proposed the structures, r²SCAN+rVV10 converged them, and any other method is a single point on those. Where 17 saddles from the same search were set against experiments, mostly for small molecules on silicon and metals, r²SCAN+rVV10's energy from the gas was off by 0.38 eV on average (70% of their mean size), and too low in 16. Against seven measured activation energies of eliminations from silanes, halodisilanes and germanes in the gas, r²SCAN+rVV10 with zero-point terms was off by 0.18 eV on average (8%), and missed our mark on the changes between like reactions (0.28 eV off, or about 100% of their mean size). On those molecules ωB97M-V (7%) and CCSD(T) (5%) met our marks. The highest step of one atom's removal didn't predict the measured activation energies of eight whole etches of Si and SiO₂, and missed our mark. Three of those, all by halogens or their atoms, had a stage for which no path to a stable product was found, and the other five were off by 0.8 eV on average (about 80%). These checks, and any counts of repeated searches, are from calculations in our DFT code, another code. The quickest 26 of 28 steps that were searched afresh in both codes had the same sort of outcome, though in one a search found only a part of the path. Their r²SCAN+rVV10 barriers and other energies differed by a mean 0.018 eV (under 2%), and by at most 0.05 eV but for two reaction energies (0.13 and 0.28 eV), whose searches probably found different products. The other 2 weren't compared. RPBE has no dispersion term, so can put a state that dispersion binds, as it does a large adsorbed molecule, far too high. The methods' agreement is therefore also counted without it. A value “on a cluster” is a hybrid's on the slab, corrected to the named method on a cluster that is cut from it, and so isn't independent of that hybrid's."], "members": [{"member": "to *Ge (a back bond)", "r²SCAN+rVV10": 2.53, "HSE06-D3(BJ)": 2.55, "rev-vdW-DF2": 2.15, "RPBE": 2.34, "ωB97M-V on a cluster": 2.82}, {"member": "to *GeH (a dimer bond)", "r²SCAN+rVV10": 2.11, "HSE06-D3(BJ)": 2.03, "rev-vdW-DF2": 1.81, "RPBE": 2.02, "ωB97M-V on a cluster": 2.03}], "agreement": {"margin": 0.03, "all methods but RPBE and ωB97M-V on a cluster": {"on_each_member's_sign": {"agree": 2, "disagree": 0}, "on_each_pair's_order": {"agree": 1, "disagree": 0}}, "all methods": {"on_each_member's_sign": {"agree": 2, "disagree": 0}, "on_each_pair's_order": {"agree": 1, "disagree": 0}}, "HSE06-D3(BJ) against r²SCAN+rVV10": {"on_each_member's_sign": {"agree": 2, "disagree": 0}, "on_each_pair's_order": {"agree": 1, "disagree": 0}, "mean_difference": -0.03, "mean_absolute_difference_as_percent_of_the_mean_size": 2.2, "mean_absolute_difference_in_changes_between_members_as_percent_of_their_mean_size": 23.8}, "rev-vdW-DF2 against r²SCAN+rVV10": {"on_each_member's_sign": {"agree": 2, "disagree": 0}, "on_each_pair's_order": {"agree": 1, "disagree": 0}, "mean_difference": -0.34, "mean_absolute_difference_as_percent_of_the_mean_size": 14.7, "mean_absolute_difference_in_changes_between_members_as_percent_of_their_mean_size": 19.0}, "RPBE against r²SCAN+rVV10": {"on_each_member's_sign": {"agree": 2, "disagree": 0}, "on_each_pair's_order": {"agree": 1, "disagree": 0}, "mean_difference": -0.14, "mean_absolute_difference_as_percent_of_the_mean_size": 6.0, "mean_absolute_difference_in_changes_between_members_as_percent_of_their_mean_size": 23.8}, "ωB97M-V on a cluster against r²SCAN+rVV10": {"on_each_member's_sign": {"agree": 2, "disagree": 0}, "on_each_pair's_order": {"agree": 1, "disagree": 0}, "mean_difference": 0.105, "mean_absolute_difference_as_percent_of_the_mean_size": 8.0, "mean_absolute_difference_in_changes_between_members_as_percent_of_their_mean_size": 88.1}}}, {"quantity": "the adsorption energy, in eV", "methods_and_checks": ["Plane-wave PAW DFT on slabs in VASP 6.6.1, with no zero-point terms. A learned potential proposed the structures, r²SCAN+rVV10 converged them, and any other method is a single point on those. Where 17 saddles from the same search were set against experiments, mostly for small molecules on silicon and metals, r²SCAN+rVV10's energy from the gas was off by 0.38 eV on average (70% of their mean size), and too low in 16. Against seven measured activation energies of eliminations from silanes, halodisilanes and germanes in the gas, r²SCAN+rVV10 with zero-point terms was off by 0.18 eV on average (8%), and missed our mark on the changes between like reactions (0.28 eV off, or about 100% of their mean size). On those molecules ωB97M-V (7%) and CCSD(T) (5%) met our marks. The highest step of one atom's removal didn't predict the measured activation energies of eight whole etches of Si and SiO₂, and missed our mark. Three of those, all by halogens or their atoms, had a stage for which no path to a stable product was found, and the other five were off by 0.8 eV on average (about 80%). These checks, and any counts of repeated searches, are from calculations in our DFT code, another code. The quickest 26 of 28 steps that were searched afresh in both codes had the same sort of outcome, though in one a search found only a part of the path. Their r²SCAN+rVV10 barriers and other energies differed by a mean 0.018 eV (under 2%), and by at most 0.05 eV but for two reaction energies (0.13 and 0.28 eV), whose searches probably found different products. The other 2 weren't compared. RPBE has no dispersion term, so can put a state that dispersion binds, as it does a large adsorbed molecule, far too high. The methods' agreement is therefore also counted without it. A value “on a cluster” is a hybrid's on the slab, corrected to the named method on a cluster that is cut from it, and so isn't independent of that hybrid's."], "members": [{"member": "to *Ge (a back bond)", "r²SCAN+rVV10": -0.05, "HSE06-D3(BJ)": -0.09, "rev-vdW-DF2": -0.06, "RPBE": 0.07, "ωB97M-V on a cluster": -0.08}, {"member": "to *GeH (a dimer bond)", "r²SCAN+rVV10": -0.01, "HSE06-D3(BJ)": -0.04, "rev-vdW-DF2": -0.02, "RPBE": 0.0, "ωB97M-V on a cluster": -0.03}], "agreement": {"margin": 0.03, "all methods but RPBE and ωB97M-V on a cluster": {"on_each_member's_sign": {"agree": 1, "disagree": 0, "too_close_to_tell": 1}, "on_each_pair's_order": {"agree": 1, "disagree": 0}}, "all methods": {"on_each_member's_sign": {"agree": 0, "disagree": 1, "too_close_to_tell": 1}, "on_each_pair's_order": {"agree": 0, "disagree": 1}}, "HSE06-D3(BJ) against r²SCAN+rVV10": {"on_each_member's_sign": {"agree": 1, "disagree": 0, "too_close_to_tell": 1}, "on_each_pair's_order": {"agree": 1, "disagree": 0}, "mean_difference": -0.035, "mean_absolute_difference_as_percent_of_the_mean_size": 116.7, "mean_absolute_difference_in_changes_between_members_as_percent_of_their_mean_size": 25.0}, "rev-vdW-DF2 against r²SCAN+rVV10": {"on_each_member's_sign": {"agree": 1, "disagree": 0, "too_close_to_tell": 1}, "on_each_pair's_order": {"agree": 1, "disagree": 0}, "mean_difference": -0.01, "mean_absolute_difference_as_percent_of_the_mean_size": 33.3, "mean_absolute_difference_in_changes_between_members_as_percent_of_their_mean_size": 0.0}, "RPBE against r²SCAN+rVV10": {"on_each_member's_sign": {"agree": 0, "disagree": 1, "too_close_to_tell": 1}, "on_each_pair's_order": {"agree": 0, "disagree": 1}, "mean_difference": 0.065, "mean_absolute_difference_as_percent_of_the_mean_size": 216.7, "mean_absolute_difference_in_changes_between_members_as_percent_of_their_mean_size": 275.0}, "ωB97M-V on a cluster against r²SCAN+rVV10": {"on_each_member's_sign": {"agree": 1, "disagree": 0, "too_close_to_tell": 1}, "on_each_pair's_order": {"agree": 1, "disagree": 0}, "mean_difference": -0.025, "mean_absolute_difference_as_percent_of_the_mean_size": 83.3, "mean_absolute_difference_in_changes_between_members_as_percent_of_their_mean_size": 25.0}}}, {"quantity": "the reaction energy, in eV", "methods_and_checks": ["Plane-wave PAW DFT on slabs in VASP 6.6.1, with no zero-point terms. A learned potential proposed the structures, r²SCAN+rVV10 converged them, and any other method is a single point on those. Where 17 saddles from the same search were set against experiments, mostly for small molecules on silicon and metals, r²SCAN+rVV10's energy from the gas was off by 0.38 eV on average (70% of their mean size), and too low in 16. Against seven measured activation energies of eliminations from silanes, halodisilanes and germanes in the gas, r²SCAN+rVV10 with zero-point terms was off by 0.18 eV on average (8%), and missed our mark on the changes between like reactions (0.28 eV off, or about 100% of their mean size). On those molecules ωB97M-V (7%) and CCSD(T) (5%) met our marks. The highest step of one atom's removal didn't predict the measured activation energies of eight whole etches of Si and SiO₂, and missed our mark. Three of those, all by halogens or their atoms, had a stage for which no path to a stable product was found, and the other five were off by 0.8 eV on average (about 80%). These checks, and any counts of repeated searches, are from calculations in our DFT code, another code. The quickest 26 of 28 steps that were searched afresh in both codes had the same sort of outcome, though in one a search found only a part of the path. Their r²SCAN+rVV10 barriers and other energies differed by a mean 0.018 eV (under 2%), and by at most 0.05 eV but for two reaction energies (0.13 and 0.28 eV), whose searches probably found different products. The other 2 weren't compared. RPBE has no dispersion term, so can put a state that dispersion binds, as it does a large adsorbed molecule, far too high. The methods' agreement is therefore also counted without it. A value “on a cluster” is a hybrid's on the slab, corrected to the named method on a cluster that is cut from it, and so isn't independent of that hybrid's."], "members": [{"member": "to *Ge (a back bond)", "r²SCAN+rVV10": 0.77, "HSE06-D3(BJ)": 0.75, "rev-vdW-DF2": 0.82, "RPBE": 0.98, "ωB97M-V on a cluster": 0.71}, {"member": "to *GeH (a dimer bond)", "r²SCAN+rVV10": 0.02, "HSE06-D3(BJ)": -0.04, "rev-vdW-DF2": 0.08, "RPBE": 0.27, "ωB97M-V on a cluster": -0.09}], "agreement": {"margin": 0.03, "all methods but RPBE and ωB97M-V on a cluster": {"on_each_member's_sign": {"agree": 1, "disagree": 1}, "on_each_pair's_order": {"agree": 1, "disagree": 0}}, "all methods": {"on_each_member's_sign": {"agree": 1, "disagree": 1}, "on_each_pair's_order": {"agree": 1, "disagree": 0}}, "HSE06-D3(BJ) against r²SCAN+rVV10": {"on_each_member's_sign": {"agree": 1, "disagree": 0, "too_close_to_tell": 1}, "on_each_pair's_order": {"agree": 1, "disagree": 0}, "mean_difference": -0.04, "mean_absolute_difference_as_percent_of_the_mean_size": 10.1, "mean_absolute_difference_in_changes_between_members_as_percent_of_their_mean_size": 5.3}, "rev-vdW-DF2 against r²SCAN+rVV10": {"on_each_member's_sign": {"agree": 1, "disagree": 0, "too_close_to_tell": 1}, "on_each_pair's_order": {"agree": 1, "disagree": 0}, "mean_difference": 0.055, "mean_absolute_difference_as_percent_of_the_mean_size": 13.9, "mean_absolute_difference_in_changes_between_members_as_percent_of_their_mean_size": 1.3}, "RPBE against r²SCAN+rVV10": {"on_each_member's_sign": {"agree": 1, "disagree": 0, "too_close_to_tell": 1}, "on_each_pair's_order": {"agree": 1, "disagree": 0}, "mean_difference": 0.23, "mean_absolute_difference_as_percent_of_the_mean_size": 58.2, "mean_absolute_difference_in_changes_between_members_as_percent_of_their_mean_size": 5.3}, "ωB97M-V on a cluster against r²SCAN+rVV10": {"on_each_member's_sign": {"agree": 1, "disagree": 0, "too_close_to_tell": 1}, "on_each_pair's_order": {"agree": 1, "disagree": 0}, "mean_difference": -0.085, "mean_absolute_difference_as_percent_of_the_mean_size": 21.5, "mean_absolute_difference_in_changes_between_members_as_percent_of_their_mean_size": 6.7}}}]}